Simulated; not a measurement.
{"formula": "SrIrIn4", "space_group": "Pmma", "property": "orbital make-up of the electronic states", "method": {"name": "r²SCAN, with Löwdin's projections of the states", "program": "our DFT code", "known_error": "In our tests on 61 crystals, our DFT code and VASP agreed within 0.05 eV on a centre and 1 point on a share nine times in ten, but another choice of orbitals often changes a share by 10 to 60% of itself, and typically moves a centre by 0.1 eV, or by 0.3 for an early metal's d and 0.7 for a metal's p."}, "notes": ["Our DFT code projects the states on free atoms' orbitals, made orthogonal by Löwdin's method, and our own script averages over energy, so counts and shares are approximate.", "A shell's centre is the mean energy of the middle 80% of its filled states, over all its element's atoms, and its marks are the means around their 10% and 90% points. Its count includes its share of the bonds, so a formally empty shell has one too.", "Energies are from the Fermi level, and states are counted down to −12 eV, or −17 for In 5s and In 5p. A shell may have gaps between its marks, so its centre is a mean and needn't be a level. Weight in a distant band can pull a mark far out, and the centre too.", "Densities of states are of both spins, and are converged to about 5%, except beside narrow peaks and in dips. Those at the Fermi level are averaged over about 0.1 eV, so beside a steep edge they take in its tail.", "The rest of the states lies in shells that aren't named, such as most elements' outer s, or in no orbital, as between the atoms. Most metals' empty p shells aren't projected on, so their neighbours' counts and shares take in part of that weight.", "The empty d shell of Sr is projected on for the shares, and not for the counts.", "The d shell of Sr is wide enough to take in part of the neighbours' states, so its weight at the Fermi level can be too high.", "These states are calculated without spin–orbit coupling, which would split In 5p and Ir 5d."], "structure": {"cell": {"a": 8.696, "b": 4.346, "c": 7.694}, "sites": [["Sr", "2e", 0.25, 0, 0.3949], ["Ir", "2e", 0.25, 0, 0.811], ["In", "2a", 0, 0, 0], ["In", "2f", 0.25, 0.5, 0.0589], ["In", "4j", 0.0671, 0.5, 0.6919]], "relaxed_in": "r²SCAN", "starting_structure": "a calculated one from the Materials Project"}, "values": {"filled_shells": {"Ir 5d": {"electrons_per_atom": 8.2, "centre_eV": -2.54, "lower_mark_eV": -4.3, "upper_mark_eV": -1.1}, "In 5s": {"electrons_per_atom": 1.2, "centre_eV": -5.6, "lower_mark_eV": -8.7, "upper_mark_eV": -2.2}, "In 5p": {"electrons_per_atom": 2.2, "centre_eV": -3.0, "lower_mark_eV": -7.2, "upper_mark_eV": -0.5}}, "states_at_the_fermi_level_per_eV_per_atom": 0.23, "mean_states_per_eV_per_atom_in_ranges_from_the_fermi_level": {"−1.5 to 0 eV": 0.51, "−0.3 to 0 eV": 0.32, "0 to 0.3 eV": 0.19, "0 to 1.5 eV": 0.3}, "shares_at_the_fermi_level_percent": {"In 5p": 56, "Ir 5d": 17, "Sr 4d": 14, "In 5s": 8, "the rest": 5}, "states_at_the_fermi_level_per_eV_per_atom_of_its_element": {"Sr 4d": 0.2, "Ir 5d": 0.23, "In 5s": 0.028, "In 5p": 0.2}}, "ground_state": {"method": "r²SCAN", "program": "our DFT code", "energy_above_hull_meV_per_atom": 0, "magnetic_order": "none"}, "notes_on_the_results": {"notes": ["Within 1.5 eV of the Fermi level the density of states, per eV and atom and averaged over about 0.1 eV, is highest (0.72) at −0.90 eV. Within 1.5 eV of the Fermi level it is lowest (0.13) at +0.65 eV."]}, "run_times": {"this_property": ["Our DFT code, r²SCAN single point with density of states, 2 runs (12 atoms, 160 k-points, 1,080-point k-mesh for the density of states): 29 to 31 s each on 16 vCPUs (AMD EPYC).", "Of these, the runs added for the analysis of the shells (methods run: r²SCAN) used 8.3 vCPU-minutes.", "Of these, the runs added for the analysis of the Fermi level (methods run: r²SCAN) used 7.7 vCPU-minutes.", "A calculation may also rest on runs that weren't added for it."]}}